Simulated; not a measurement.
{"material": "amorphous Hf₀.₈Zr₀.₂O₁.₇₁N₀.₁₉ on GaN", "family": "amorphous insulators on GaN and silicon carbide", "design": {"channel": "GaN", "host": "Hf", "guest": "Zr", "share": 0.2, "nitrogen": 0.1}, "what": "one periodic stack of amorphous Hf₀.₈Zr₀.₂O₁.₇₁N₀.₁₉ and GaN(0001), with two interfaces", "formula": "Ga120Hf29Zr7H18N128O69", "method": "Quenched from the melt with the learned potential PET-MAD, and partly relaxed in r²SCAN with the channel's inner planes held. The barriers use this stack's line-up, HSE06 edges for the channel, and dielectric-dependent PBE0 edges for the vibrating glass. The channel is two mirrored halves, whose backs are capped with hydrogen and face each other across a gap.", "check_against_measurements": {"summary": "Barriers for holes were compared with 18 photoemission values from three groups, mostly of simple oxides on GaN. A change of insulator within one group's values was 0.63 eV off, against 1.03 eV for predicting no change, but among the metal oxides alone it was hardly better than predicting no change. Barriers for electrons failed the same check (1.6 eV off, no better than no change), and oxynitrides, the interface's own dipole and the other properties are unchecked.", "properties": {"barrier for holes": {"bar": "missed, with an error in a change of 0.63 eV, where 0.5 was allowed and predicting no change gives 1.03", "least_change_taken_as_resolved": "0.65 eV"}}, "failed": {"barrier for electrons": "an error in a change of 1.63 eV, against a bar of 0.50 and 1.60 for predicting no change"}}, "known_limit": "Against 12 measured cases on GaN and SiC, ten of this method's conduction edges were within about 0.8 eV, as often high as low. MgO's was about 3 eV too low, and that of an oxide of Al and Ti 1.5 eV too high. So a change in the barrier for electrons between insulators was no better than predicting none.", "caveats": ["By our own rule, a cell is partly crystallised if its cations' strongest Bragg peak is over half a perfect crystal's. Glassy ones have 0.15 to 0.4 of it, and some lie between.", "The hybrid's gaps of these glasses can miss those of real films by about 2 eV either way. Silica's is 9.9 eV against a measured 8.9 (Afanas'ev and Stesmans, 2000), and MgO's barriers on GaN are 2.3 eV for holes and 0.1 for electrons, against a measured 1.2 and 2.8 (Supardan and colleagues, 2019)."], "against_photoemission": "This very pair wasn't compared. In the check's HfO₂ on GaN, the barrier for holes is 0.31 eV above the median of 2 series of measurements (whose values span 1.3 eV). Nitrogen moves the valence edge, and this design may miss by another amount.", "quench_ps": 13.8, "partly_crystallised": false, "strongest_bragg_peak_of_the_cations": 0.423, "barriers_ev": {"electrons": 1.528, "holes": 0.603}, "r2scan_gap_at_one_k_point_ev": 1.932, "largest_force_left_ev_angstrom": 0.196, "structure_from_learned_potential": {"lattice_angstrom": [[9.567, 5.524, 0.0], [-9.567, 5.524, 0.0], [0.0, 0.0, 44.471]], "sites_fractional": [["Ga", 0.9939, 0.4999, 0.6319], ["Ga", 0.1614, 0.8333, 0.6315], ["Ga", 0.994, 0.0007, 0.6309], ["Ga", 0.1614, 0.3339, 0.6303], ["Ga", 0.3231, 0.6635, 0.6287], ["Ga", 0.3242, 0.1666, 0.6278], ["Ga", 0.4933, 0.4959, 0.6308], ["Ga", 0.6573, 0.8264, 0.6314], ["Ga", 0.4929, 0.9976, 0.6292], ["Ga", 0.6577, 0.327, 0.6322], ["Ga", 0.8292, 0.6651, 0.6296], ["Ga", 0.8255, 0.1631, 0.6335], ["N", 0.157, 0.6653, 0.6158], ["N", 0.3265, 0.9988, 0.616], ["N", 0.158, 0.1667, 0.6154], ["N", 0.3286, 0.4985, 0.6161], ["N", 0.4932, 0.8306, 0.6161], ["N", 0.4957, 0.3309, 0.6161], ["N", 0.6618, 0.6635, 0.6161], ["N", 0.8247, 0.9964, 0.6173], ["N", 0.6616, 0.1638, 0.6168], ["N", 0.8252, 0.4946, 0.6175], ["N", 0.9948, 0.8344, 0.6167], ["N", 0.9921, 0.3316, 0.6178], ["Ga", 0.1649, 0.6664, 0.5723], ["Ga", 0.3323, 0.9993, 0.5722], ["Ga", 0.165, 0.1666, 0.5719], ["Ga", 0.3331, 0.4996, 0.5723], ["Ga", 0.4998, 0.8331, 0.5723], ["Ga", 0.5005, 0.3336, 0.5724], ["Ga", 0.6661, 0.6665, 0.5725], ["Ga", 0.8321, 0.9999, 0.5732], ["Ga", 0.6669, 0.1667, 0.5729], ["Ga", 0.8323, 0.4988, 0.573], ["Ga", 0.9997, 0.8339, 0.5727], ["Ga", 0.9985, 0.3329, 0.5733], ["N", 0.0, 0.5, 0.5581], ["N", 0.1667, 0.8333, 0.5581], ["N", 0.0, 0.0, 0.5581], ["N", 0.1667, 0.3333, 0.5581], ["N", 0.3333, 0.6667, 0.5581], ["N", 0.3333, 0.1667, 0.5581], ["N", 0.5, 0.5, 0.5581], ["N", 0.6667, 0.8333, 0.5581], ["N", 0.5, 0.0, 0.5581], ["N", 0.6667, 0.3333, 0.5581], ["N", 0.8333, 0.6667, 0.5581], ["N", 0.8333, 0.1667, 0.5581], ["Ga", 0.0, 0.5, 0.5141], ["Ga", 0.1667, 0.8333, 0.5141], ["Ga", 0.0, 0.0, 0.5141], ["Ga", 0.1667, 0.3333, 0.5141], ["Ga", 0.3333, 0.6667, 0.5141], ["Ga", 0.3333, 0.1667, 0.5141], ["Ga", 0.5, 0.5, 0.5141], ["Ga", 0.6667, 0.8333, 0.5141], ["Ga", 0.5, 0.0, 0.5141], ["Ga", 0.6667, 0.3333, 0.5141], ["Ga", 0.8333, 0.6667, 0.5141], ["Ga", 0.8333, 0.1667, 0.5141], ["N", 0.1667, 0.6667, 0.4997], ["N", 0.3333, 1.0, 0.4997], ["N", 0.1667, 0.1667, 0.4997], ["N", 0.3333, 0.5, 0.4997], ["N", 0.5, 0.8333, 0.4997], ["N", 0.5, 0.3333, 0.4997], ["N", 0.6667, 0.6667, 0.4997], ["N", 0.8333, 1.0, 0.4997], ["N", 0.6667, 0.1667, 0.4997], ["N", 0.8333, 0.5, 0.4997], ["N", 0.0, 0.8333, 0.4997], ["N", 1.0, 0.3333, 0.4997], ["Ga", 0.1667, 0.6667, 0.4557], ["Ga", 0.3333, 1.0, 0.4557], ["Ga", 0.1667, 0.1667, 0.4557], ["Ga", 0.3333, 0.5, 0.4557], ["Ga", 0.5, 0.8333, 0.4557], ["Ga", 0.5, 0.3333, 0.4557], ["Ga", 0.6667, 0.6667, 0.4557], ["Ga", 0.8333, 1.0, 0.4557], ["Ga", 0.6667, 0.1667, 0.4557], ["Ga", 0.8333, 0.5, 0.4557], ["Ga", 0.0, 0.8333, 0.4557], ["Ga", 1.0, 0.3333, 0.4557], ["N", 0.0, 0.5, 0.4413], ["N", 0.1667, 0.8333, 0.4413], ["N", 0.0, 0.0, 0.4413], ["N", 0.1667, 0.3333, 0.4413], ["N", 0.3333, 0.6667, 0.4413], ["N", 0.3333, 0.1667, 0.4413], ["N", 0.5, 0.5, 0.4413], ["N", 0.6667, 0.8333, 0.4413], ["N", 0.5, 0.0, 0.4413], ["N", 0.6667, 0.3333, 0.4413], ["N", 0.8333, 0.6667, 0.4413], ["N", 0.8333, 0.1667, 0.4413], ["Ga", 0.0, 0.5, 0.3973], ["Ga", 0.1667, 0.8333, 0.3973], ["Ga", 0.0, 0.0, 0.3973], ["Ga", 0.1667, 0.3333, 0.3973], ["Ga", 0.3333, 0.6667, 0.3973], ["Ga", 0.3333, 0.1667, 0.3973], ["Ga", 0.5, 0.5, 0.3973], ["Ga", 0.6667, 0.8333, 0.3973], ["Ga", 0.5, 0.0, 0.3973], ["Ga", 0.6667, 0.3333, 0.3973], ["Ga", 0.8333, 0.6667, 0.3973], ["Ga", 0.8333, 0.1667, 0.3973], ["N", 0.1667, 0.6667, 0.3829], ["N", 0.3333, 1.0, 0.3829], ["N", 0.1667, 0.1667, 0.3829], ["N", 0.3333, 0.5, 0.3829], ["N", 0.5, 0.8333, 0.3829], ["N", 0.5, 0.3333, 0.3829], ["N", 0.6667, 0.6667, 0.3829], ["N", 0.8333, 1.0, 0.3829], ["N", 0.6667, 0.1667, 0.3829], ["N", 0.8333, 0.5, 0.3829], ["N", 0.0, 0.8333, 0.3829], ["N", 1.0, 0.3333, 0.3829], ["H", 0.3333, 1.0, 0.36], ["H", 0.1667, 0.1667, 0.36], ["H", 0.3333, 0.5, 0.36], ["H", 0.5, 0.8333, 0.36], ["H", 0.6667, 0.6667, 0.36], ["H", 0.6667, 0.1667, 0.36], ["H", 0.8333, 0.5, 0.36], ["H", 0.0, 0.8333, 0.36], ["H", 1.0, 0.3333, 0.36], ["Ga", 0.0067, 0.4998, 0.0002], ["Ga", 0.1718, 0.84, 0.0019], ["Ga", 0.0054, 0.0017, 0.999], ["Ga", 0.1732, 0.3319, 0.9959], ["Ga", 0.3382, 0.6679, 0.0075], ["Ga", 0.3398, 0.1684, 0.0011], ["Ga", 0.5099, 0.5035, 0.9991], ["Ga", 0.6711, 0.8322, 0.9989], ["Ga", 0.5065, 0.0003, 0.0005], ["Ga", 0.674, 0.3398, 0.9984], ["Ga", 0.8428, 0.6706, 0.0019], ["Ga", 0.8437, 0.1685, 0.9988], ["N", 0.1716, 0.6707, 0.0144], ["N", 0.3421, 0.0029, 0.0153], ["N", 0.1716, 0.1665, 0.0141], ["N", 0.3392, 0.5002, 0.0131], ["N", 0.5055, 0.8345, 0.0153], ["N", 0.507, 0.3363, 0.0143], ["N", 0.6728, 0.6686, 0.0145], ["N", 0.8368, 0.9994, 0.0134], ["N", 0.674, 0.1701, 0.0124], ["N", 0.8404, 0.5021, 0.0149], ["N", 0.0055, 0.8381, 0.0157], ["N", 0.0098, 0.3336, 0.0143], ["Ga", 0.1654, 0.6668, 0.0592], ["Ga", 0.3347, 0.0009, 0.0588], ["Ga", 0.1668, 0.1665, 0.0578], ["Ga", 0.3334, 0.4971, 0.0584], ["Ga", 0.5024, 0.8352, 0.0594], ["Ga", 0.5015, 0.3337, 0.0582], ["Ga", 0.6672, 0.667, 0.0582], ["Ga", 0.8342, 0.0002, 0.0577], ["Ga", 0.6685, 0.1681, 0.0575], ["Ga", 0.8338, 0.4998, 0.0584], ["Ga", 0.0003, 0.8346, 0.059], ["Ga", 0.0016, 0.3328, 0.0578], ["N", 0.0, 0.5, 0.0728], ["N", 0.1667, 0.8333, 0.0728], ["N", 0.0, 0.0, 0.0728], ["N", 0.1667, 0.3333, 0.0728], ["N", 0.3333, 0.6667, 0.0728], ["N", 0.3333, 0.1667, 0.0728], ["N", 0.5, 0.5, 0.0728], ["N", 0.6667, 0.8333, 0.0728], ["N", 0.5, 0.0, 0.0728], ["N", 0.6667, 0.3333, 0.0728], ["N", 0.8333, 0.6667, 0.0728], ["N", 0.8333, 0.1667, 0.0728], ["Ga", 0.0, 0.5, 0.1168], ["Ga", 0.1667, 0.8333, 0.1168], ["Ga", 0.0, 0.0, 0.1168], ["Ga", 0.1667, 0.3333, 0.1168], ["Ga", 0.3333, 0.6667, 0.1168], ["Ga", 0.3333, 0.1667, 0.1168], ["Ga", 0.5, 0.5, 0.1168], ["Ga", 0.6667, 0.8333, 0.1168], ["Ga", 0.5, 0.0, 0.1168], ["Ga", 0.6667, 0.3333, 0.1168], ["Ga", 0.8333, 0.6667, 0.1168], ["Ga", 0.8333, 0.1667, 0.1168], ["N", 0.1667, 0.6667, 0.1312], ["N", 0.3333, 1.0, 0.1312], ["N", 0.1667, 0.1667, 0.1312], ["N", 0.3333, 0.5, 0.1312], ["N", 0.5, 0.8333, 0.1312], ["N", 0.5, 0.3333, 0.1312], ["N", 0.6667, 0.6667, 0.1312], ["N", 0.8333, 1.0, 0.1312], ["N", 0.6667, 0.1667, 0.1312], ["N", 0.8333, 0.5, 0.1312], ["N", 0.0, 0.8333, 0.1312], ["N", 1.0, 0.3333, 0.1312], ["Ga", 0.1667, 0.6667, 0.1752], ["Ga", 0.3333, 1.0, 0.1752], ["Ga", 0.1667, 0.1667, 0.1752], ["Ga", 0.3333, 0.5, 0.1752], ["Ga", 0.5, 0.8333, 0.1752], ["Ga", 0.5, 0.3333, 0.1752], ["Ga", 0.6667, 0.6667, 0.1752], ["Ga", 0.8333, 1.0, 0.1752], ["Ga", 0.6667, 0.1667, 0.1752], ["Ga", 0.8333, 0.5, 0.1752], ["Ga", 0.0, 0.8333, 0.1752], ["Ga", 1.0, 0.3333, 0.1752], ["N", 0.0, 0.5, 0.1896], ["N", 0.1667, 0.8333, 0.1896], ["N", 0.0, 0.0, 0.1896], ["N", 0.1667, 0.3333, 0.1896], ["N", 0.3333, 0.6667, 0.1896], ["N", 0.3333, 0.1667, 0.1896], ["N", 0.5, 0.5, 0.1896], ["N", 0.6667, 0.8333, 0.1896], ["N", 0.5, 0.0, 0.1896], ["N", 0.6667, 0.3333, 0.1896], ["N", 0.8333, 0.6667, 0.1896], ["N", 0.8333, 0.1667, 0.1896], ["Ga", 0.0, 0.5, 0.2336], ["Ga", 0.1667, 0.8333, 0.2336], ["Ga", 0.0, 0.0, 0.2336], ["Ga", 0.1667, 0.3333, 0.2336], ["Ga", 0.3333, 0.6667, 0.2336], ["Ga", 0.3333, 0.1667, 0.2336], ["Ga", 0.5, 0.5, 0.2336], ["Ga", 0.6667, 0.8333, 0.2336], ["Ga", 0.5, 0.0, 0.2336], ["Ga", 0.6667, 0.3333, 0.2336], ["Ga", 0.8333, 0.6667, 0.2336], ["Ga", 0.8333, 0.1667, 0.2336], ["N", 0.1667, 0.6667, 0.248], ["N", 0.3333, 1.0, 0.248], ["N", 0.1667, 0.1667, 0.248], ["N", 0.3333, 0.5, 0.248], ["N", 0.5, 0.8333, 0.248], ["N", 0.5, 0.3333, 0.248], ["N", 0.6667, 0.6667, 0.248], ["N", 0.8333, 1.0, 0.248], ["N", 0.6667, 0.1667, 0.248], ["N", 0.8333, 0.5, 0.248], ["N", 0.0, 0.8333, 0.248], ["N", 1.0, 0.3333, 0.248], ["H", 0.3333, 1.0, 0.2709], ["H", 0.1667, 0.1667, 0.2709], ["H", 0.3333, 0.5, 0.2709], ["H", 0.5, 0.8333, 0.2709], ["H", 0.6667, 0.6667, 0.2709], ["H", 0.6667, 0.1667, 0.2709], ["H", 0.8333, 0.5, 0.2709], ["H", 0.0, 0.8333, 0.2709], ["H", 1.0, 0.3333, 0.2709], ["Zr", 0.3755, 0.3242, 0.9309], ["Zr", 0.8458, 0.8904, 0.872], ["O", 0.636, 0.2889, 0.6741], ["O", 0.4331, 0.6004, 0.7884], ["Hf", 0.0072, 0.8418, 0.9322], ["O", 0.5071, 0.4952, 0.6715], ["O", 0.8742, 0.52, 0.9109], ["O", 0.3848, 0.9708, 0.7292], ["Hf", 0.8185, 0.1643, 0.8692], ["Hf", 0.4777, 0.8229, 0.695], ["Hf", 0.7988, 0.2792, 0.8027], ["O", 0.9083, 0.7235, 0.7904], ["O", 0.1185, 0.6237, 0.727], ["Hf", 0.5816, 0.2863, 0.8787], ["Hf", 0.4011, 0.5088, 0.7493], ["O", 0.955, 0.6852, 0.847], ["N", 0.8285, 0.5086, 0.7288], ["O", 0.0345, 0.9934, 0.9005], ["Zr", 0.4404, 0.1339, 0.6942], ["O", 0.1243, 0.6751, 0.8019], ["O", 0.3859, 0.6422, 0.7206], ["O", 0.6362, 0.819, 0.9588], ["O", 0.1847, 0.8561, 0.9066], ["O", 0.7413, 0.963, 0.8429], ["Hf", 0.8078, 0.9902, 0.6993], ["O", 0.6998, 0.7193, 0.8432], ["O", 0.4648, 0.9756, 0.9014], ["O", 0.3691, 0.1698, 0.9596], ["O", 0.9808, 0.3469, 0.7162], ["O", 0.9677, 0.2925, 0.9042], ["O", 0.7074, 0.3734, 0.9568], ["O", 0.2076, 0.3696, 0.7304], ["Hf", 0.1487, 0.1817, 0.6987], ["O", 0.8084, 0.1488, 0.675], ["O", 0.5569, 0.9504, 0.7916], ["O", 0.2375, 0.2106, 0.8344], ["O", 0.9935, 0.5101, 0.6745], ["N", 0.5543, 0.4264, 0.9018], ["O", 0.819, 0.741, 0.9058], ["Hf", 0.9014, 0.879, 0.7582], ["O", 0.1403, 0.8267, 0.6723], ["Zr", 0.5774, 0.0526, 0.753], ["Hf", 0.6023, 0.3805, 0.7649], ["Hf", 0.1031, 0.8414, 0.8171], ["N", 0.6341, 0.9565, 0.7234], ["O", 0.8639, 0.6912, 0.9606], ["O", 0.0154, 0.4895, 0.9599], ["Zr", 0.4575, 0.029, 0.8239], ["O", 0.9812, 0.1344, 0.8592], ["O", 0.302, 0.6633, 0.6699], ["O", 0.5784, 0.2028, 0.7883], ["Zr", 0.5785, 0.8917, 0.9254], ["O", 0.7851, 0.2259, 0.7523], ["N", 0.6386, 0.8068, 0.6742], ["Hf", 0.0054, 0.265, 0.755], ["O", 0.7361, 0.4435, 0.853], ["O", 0.5321, 0.4953, 0.9579], ["O", 0.2159, 0.2489, 0.8989], ["Hf", 0.0422, 0.1794, 0.928], ["O", 0.8943, 0.1561, 0.7945], ["Hf", 0.0394, 0.1258, 0.8173], ["Hf", 0.3631, 0.3995, 0.8137], ["O", 0.4399, 0.18, 0.8474], ["O", 0.1735, 0.8728, 0.9613], ["N", 0.1976, 0.3109, 0.9549], ["O", 0.4911, 0.9729, 0.9587], ["O", 0.4461, 0.847, 0.8424], ["O", 0.0071, 0.4338, 0.7793], ["Hf", 0.7089, 0.5448, 0.9307], ["O", 0.4248, 0.7296, 0.905], ["O", 0.3074, 0.1699, 0.6695], ["O", 0.1502, 0.616, 0.8623], ["O", 0.8301, 0.658, 0.6723], ["N", 0.0464, 0.811, 0.7397], ["O", 0.5792, 0.2387, 0.7294], ["Hf", 0.1342, 0.5039, 0.8205], ["O", 0.397, 0.3356, 0.7695], ["O", 0.7176, 0.2391, 0.8979], ["O", 0.0839, 0.0027, 0.7853], ["O", 0.7643, 0.9902, 0.9], ["Hf", 0.0038, 0.687, 0.6991], ["O", 0.8668, 0.1807, 0.9571], ["Hf", 0.9409, 0.5215, 0.8693], ["O", 0.6733, 0.1605, 0.8384], ["Hf", 0.6037, 0.817, 0.8154], ["O", 0.7966, 0.8092, 0.72], ["N", 0.9781, 0.0836, 0.7325], ["O", 0.7416, 0.8397, 0.7845], ["Hf", 0.865, 0.3475, 0.936], ["O", 0.1676, 0.3437, 0.6724], ["Hf", 0.172, 0.5083, 0.7001], ["Zr", 0.2189, 0.0959, 0.8721], ["O", 0.2788, 0.1379, 0.7232], ["O", 0.1591, 0.3248, 0.7937], ["Hf", 0.3187, 0.7945, 0.8789], ["O", 0.7912, 0.4601, 0.79], ["O", 0.2981, 0.5017, 0.8382], ["O", 0.4651, 0.9834, 0.6715], ["O", 0.9957, 0.0317, 0.6727], ["Hf", 0.3478, 0.9991, 0.9346], ["Hf", 0.9777, 0.5992, 0.7642], ["Hf", 0.6625, 0.6371, 0.6947], ["O", 0.0033, 0.9987, 0.9564], ["Hf", 0.7625, 0.5968, 0.8239], ["O", 0.5832, 0.5304, 0.7353], ["Hf", 0.225, 0.9806, 0.7518], ["Hf", 0.7927, 0.3326, 0.7086], ["N", 0.9411, 0.3687, 0.84], ["O", 0.021, 0.9464, 0.8416], ["O", 0.2558, 0.9234, 0.8494], ["O", 0.2973, 0.9609, 0.7918], ["O", 0.5728, 0.4656, 0.8077], ["O", 0.3768, 0.152, 0.904]]}, "structure_after_r2scan": {"lattice_angstrom": [[9.567, 5.524, 0.0], [-9.567, 5.524, 0.0], [0.0, 0.0, 44.471]], "sites_fractional": [["Ga", 0.9967, 0.5014, 0.632], ["Ga", 0.1637, 0.8345, 0.6313], ["Ga", 0.9966, 0.0017, 0.6311], ["Ga", 0.1637, 0.3349, 0.6308], ["Ga", 0.3253, 0.6642, 0.6289], ["Ga", 0.3265, 0.1676, 0.6281], ["Ga", 0.4966, 0.4975, 0.6311], ["Ga", 0.6598, 0.8267, 0.6318], ["Ga", 0.4948, 0.9982, 0.6294], ["Ga", 0.66, 0.3278, 0.6321], ["Ga", 0.8312, 0.6661, 0.6297], ["Ga", 0.8277, 0.1638, 0.6331], ["N", 0.1596, 0.6664, 0.6158], ["N", 0.3289, 0.0002, 0.6159], ["N", 0.1604, 0.168, 0.6156], ["N", 0.331, 0.4992, 0.6163], ["N", 0.4954, 0.8313, 0.6164], ["N", 0.4978, 0.3319, 0.6162], ["N", 0.6642, 0.6644, 0.6161], ["N", 0.8271, 0.997, 0.6173], ["N", 0.6634, 0.1644, 0.6167], ["N", 0.8276, 0.4957, 0.6175], ["N", 0.9968, 0.8353, 0.6167], ["N", 0.9948, 0.3329, 0.6178], ["Ga", 0.1652, 0.6666, 0.5724], ["Ga", 0.3326, 0.9995, 0.5722], ["Ga", 0.1653, 0.1669, 0.5721], ["Ga", 0.3333, 0.4996, 0.5725], ["Ga", 0.5, 0.8332, 0.5725], ["Ga", 0.5007, 0.3338, 0.5725], ["Ga", 0.6664, 0.6667, 0.5726], ["Ga", 0.8323, 0.9997, 0.5733], ["Ga", 0.6669, 0.1667, 0.5729], ["Ga", 0.8326, 0.499, 0.5731], ["Ga", 0.9998, 0.834, 0.5728], ["Ga", 0.9989, 0.3332, 0.5734], ["N", 0.0, 0.5, 0.5581], ["N", 0.1667, 0.8333, 0.5581], ["N", 0.0, 0.0, 0.5581], ["N", 0.1667, 0.3333, 0.5581], ["N", 0.3333, 0.6667, 0.5581], ["N", 0.3333, 0.1667, 0.5581], ["N", 0.5, 0.5, 0.5581], ["N", 0.6667, 0.8333, 0.5581], ["N", 0.5, 0.0, 0.5581], ["N", 0.6667, 0.3333, 0.5581], ["N", 0.8333, 0.6667, 0.5581], ["N", 0.8333, 0.1667, 0.5581], ["Ga", 0.0, 0.5, 0.5141], ["Ga", 0.1667, 0.8333, 0.5141], ["Ga", 0.0, 0.0, 0.5141], ["Ga", 0.1667, 0.3333, 0.5141], ["Ga", 0.3333, 0.6667, 0.5141], ["Ga", 0.3333, 0.1667, 0.5141], ["Ga", 0.5, 0.5, 0.5141], ["Ga", 0.6667, 0.8333, 0.5141], ["Ga", 0.5, 0.0, 0.5141], ["Ga", 0.6667, 0.3333, 0.5141], ["Ga", 0.8333, 0.6667, 0.5141], ["Ga", 0.8333, 0.1667, 0.5141], ["N", 0.1667, 0.6667, 0.4997], ["N", 0.3333, 1.0, 0.4997], ["N", 0.1667, 0.1667, 0.4997], ["N", 0.3333, 0.5, 0.4997], ["N", 0.5, 0.8333, 0.4997], ["N", 0.5, 0.3333, 0.4997], ["N", 0.6667, 0.6667, 0.4997], ["N", 0.8333, 1.0, 0.4997], ["N", 0.6667, 0.1667, 0.4997], ["N", 0.8333, 0.5, 0.4997], ["N", 0.0, 0.8333, 0.4997], ["N", 1.0, 0.3333, 0.4997], ["Ga", 0.1667, 0.6667, 0.4557], ["Ga", 0.3333, 1.0, 0.4557], ["Ga", 0.1667, 0.1667, 0.4557], ["Ga", 0.3333, 0.5, 0.4557], ["Ga", 0.5, 0.8333, 0.4557], ["Ga", 0.5, 0.3333, 0.4557], ["Ga", 0.6667, 0.6667, 0.4557], ["Ga", 0.8333, 1.0, 0.4557], ["Ga", 0.6667, 0.1667, 0.4557], ["Ga", 0.8333, 0.5, 0.4557], ["Ga", 0.0, 0.8333, 0.4557], ["Ga", 1.0, 0.3333, 0.4557], ["N", 0.0, 0.5, 0.4413], ["N", 0.1667, 0.8333, 0.4413], ["N", 0.0, 0.0, 0.4413], ["N", 0.1667, 0.3333, 0.4413], ["N", 0.3333, 0.6667, 0.4413], ["N", 0.3333, 0.1667, 0.4413], ["N", 0.5, 0.5, 0.4413], ["N", 0.6667, 0.8333, 0.4413], ["N", 0.5, 0.0, 0.4413], ["N", 0.6667, 0.3333, 0.4413], ["N", 0.8333, 0.6667, 0.4413], ["N", 0.8333, 0.1667, 0.4413], ["Ga", 0.0, 0.5, 0.3973], ["Ga", 0.1667, 0.8333, 0.3973], ["Ga", 0.0, 0.0, 0.3973], ["Ga", 0.1667, 0.3333, 0.3973], ["Ga", 0.3333, 0.6667, 0.3973], ["Ga", 0.3333, 0.1667, 0.3973], ["Ga", 0.5, 0.5, 0.3973], ["Ga", 0.6667, 0.8333, 0.3973], ["Ga", 0.5, 0.0, 0.3973], ["Ga", 0.6667, 0.3333, 0.3973], ["Ga", 0.8333, 0.6667, 0.3973], ["Ga", 0.8333, 0.1667, 0.3973], ["N", 0.1667, 0.6667, 0.3829], ["N", 0.3333, 1.0, 0.3829], ["N", 0.1667, 0.1667, 0.3829], ["N", 0.3333, 0.5, 0.3829], ["N", 0.5, 0.8333, 0.3829], ["N", 0.5, 0.3333, 0.3829], ["N", 0.6667, 0.6667, 0.3829], ["N", 0.8333, 1.0, 0.3829], ["N", 0.6667, 0.1667, 0.3829], ["N", 0.8333, 0.5, 0.3829], ["N", 0.0, 0.8333, 0.3829], ["N", 1.0, 0.3333, 0.3829], ["H", 0.3333, 1.0, 0.36], ["H", 0.1667, 0.1667, 0.36], ["H", 0.3333, 0.5, 0.36], ["H", 0.5, 0.8333, 0.36], ["H", 0.6667, 0.6667, 0.36], ["H", 0.6667, 0.1667, 0.36], ["H", 0.8333, 0.5, 0.36], ["H", 0.0, 0.8333, 0.36], ["H", 1.0, 0.3333, 0.36], ["Ga", 0.0038, 0.4991, 0.9998], ["Ga", 0.1686, 0.8381, 0.0008], ["Ga", 0.0039, 0.0042, 0.0002], ["Ga", 0.1719, 0.3333, 0.9956], ["Ga", 0.3373, 0.6687, 0.0071], ["Ga", 0.3374, 0.1682, 0.0013], ["Ga", 0.5084, 0.5038, 0.9991], ["Ga", 0.6697, 0.833, 0.9993], ["Ga", 0.5042, 0.0006, 1.0], ["Ga", 0.6716, 0.3399, 0.9985], ["Ga", 0.8406, 0.6709, 0.0016], ["Ga", 0.8415, 0.1692, 0.9989], ["N", 0.1697, 0.67, 0.0141], ["N", 0.3387, 0.0012, 0.0149], ["N", 0.171, 0.1685, 0.0145], ["N", 0.3385, 0.5012, 0.0133], ["N", 0.5042, 0.8356, 0.0153], ["N", 0.5049, 0.3362, 0.0145], ["N", 0.6713, 0.669, 0.0146], ["N", 0.8348, 0.0005, 0.0139], ["N", 0.6717, 0.1701, 0.0126], ["N", 0.8386, 0.5027, 0.0148], ["N", 0.0044, 0.8388, 0.0155], ["N", 0.0081, 0.3342, 0.0143], ["Ga", 0.1651, 0.6669, 0.0589], ["Ga", 0.3342, 0.0005, 0.0584], ["Ga", 0.1669, 0.167, 0.0579], ["Ga", 0.3333, 0.4972, 0.0582], ["Ga", 0.5022, 0.8354, 0.0593], ["Ga", 0.5013, 0.3338, 0.0581], ["Ga", 0.667, 0.6669, 0.0582], ["Ga", 0.8337, 0.0004, 0.0579], ["Ga", 0.668, 0.1679, 0.0573], ["Ga", 0.8336, 0.4999, 0.0583], ["Ga", 0.0003, 0.8345, 0.0587], ["Ga", 0.0015, 0.3329, 0.0576], ["N", 0.0, 0.5, 0.0728], ["N", 0.1667, 0.8333, 0.0728], ["N", 0.0, 0.0, 0.0728], ["N", 0.1667, 0.3333, 0.0728], ["N", 0.3333, 0.6667, 0.0728], ["N", 0.3333, 0.1667, 0.0728], ["N", 0.5, 0.5, 0.0728], ["N", 0.6667, 0.8333, 0.0728], ["N", 0.5, 0.0, 0.0728], ["N", 0.6667, 0.3333, 0.0728], ["N", 0.8333, 0.6667, 0.0728], ["N", 0.8333, 0.1667, 0.0728], ["Ga", 0.0, 0.5, 0.1168], ["Ga", 0.1667, 0.8333, 0.1168], ["Ga", 0.0, 0.0, 0.1168], ["Ga", 0.1667, 0.3333, 0.1168], ["Ga", 0.3333, 0.6667, 0.1168], ["Ga", 0.3333, 0.1667, 0.1168], ["Ga", 0.5, 0.5, 0.1168], ["Ga", 0.6667, 0.8333, 0.1168], ["Ga", 0.5, 0.0, 0.1168], ["Ga", 0.6667, 0.3333, 0.1168], ["Ga", 0.8333, 0.6667, 0.1168], ["Ga", 0.8333, 0.1667, 0.1168], ["N", 0.1667, 0.6667, 0.1312], ["N", 0.3333, 1.0, 0.1312], ["N", 0.1667, 0.1667, 0.1312], ["N", 0.3333, 0.5, 0.1312], ["N", 0.5, 0.8333, 0.1312], ["N", 0.5, 0.3333, 0.1312], ["N", 0.6667, 0.6667, 0.1312], ["N", 0.8333, 1.0, 0.1312], ["N", 0.6667, 0.1667, 0.1312], ["N", 0.8333, 0.5, 0.1312], ["N", 0.0, 0.8333, 0.1312], ["N", 1.0, 0.3333, 0.1312], ["Ga", 0.1667, 0.6667, 0.1752], ["Ga", 0.3333, 1.0, 0.1752], ["Ga", 0.1667, 0.1667, 0.1752], ["Ga", 0.3333, 0.5, 0.1752], ["Ga", 0.5, 0.8333, 0.1752], ["Ga", 0.5, 0.3333, 0.1752], ["Ga", 0.6667, 0.6667, 0.1752], ["Ga", 0.8333, 1.0, 0.1752], ["Ga", 0.6667, 0.1667, 0.1752], ["Ga", 0.8333, 0.5, 0.1752], ["Ga", 0.0, 0.8333, 0.1752], ["Ga", 1.0, 0.3333, 0.1752], ["N", 0.0, 0.5, 0.1896], ["N", 0.1667, 0.8333, 0.1896], ["N", 0.0, 0.0, 0.1896], ["N", 0.1667, 0.3333, 0.1896], ["N", 0.3333, 0.6667, 0.1896], ["N", 0.3333, 0.1667, 0.1896], ["N", 0.5, 0.5, 0.1896], ["N", 0.6667, 0.8333, 0.1896], ["N", 0.5, 0.0, 0.1896], ["N", 0.6667, 0.3333, 0.1896], ["N", 0.8333, 0.6667, 0.1896], ["N", 0.8333, 0.1667, 0.1896], ["Ga", 0.0, 0.5, 0.2336], ["Ga", 0.1667, 0.8333, 0.2336], ["Ga", 0.0, 0.0, 0.2336], ["Ga", 0.1667, 0.3333, 0.2336], ["Ga", 0.3333, 0.6667, 0.2336], ["Ga", 0.3333, 0.1667, 0.2336], ["Ga", 0.5, 0.5, 0.2336], ["Ga", 0.6667, 0.8333, 0.2336], ["Ga", 0.5, 0.0, 0.2336], ["Ga", 0.6667, 0.3333, 0.2336], ["Ga", 0.8333, 0.6667, 0.2336], ["Ga", 0.8333, 0.1667, 0.2336], ["N", 0.1667, 0.6667, 0.248], ["N", 0.3333, 1.0, 0.248], ["N", 0.1667, 0.1667, 0.248], ["N", 0.3333, 0.5, 0.248], ["N", 0.5, 0.8333, 0.248], ["N", 0.5, 0.3333, 0.248], ["N", 0.6667, 0.6667, 0.248], ["N", 0.8333, 1.0, 0.248], ["N", 0.6667, 0.1667, 0.248], ["N", 0.8333, 0.5, 0.248], ["N", 0.0, 0.8333, 0.248], ["N", 1.0, 0.3333, 0.248], ["H", 0.3333, 1.0, 0.2709], ["H", 0.1667, 0.1667, 0.2709], ["H", 0.3333, 0.5, 0.2709], ["H", 0.5, 0.8333, 0.2709], ["H", 0.6667, 0.6667, 0.2709], ["H", 0.6667, 0.1667, 0.2709], ["H", 0.8333, 0.5, 0.2709], ["H", 0.0, 0.8333, 0.2709], ["H", 1.0, 0.3333, 0.2709], ["Zr", 0.3739, 0.3234, 0.931], ["Zr", 0.839, 0.8941, 0.8709], ["O", 0.6395, 0.2899, 0.6739], ["O", 0.4489, 0.6141, 0.7895], ["Hf", 0.993, 0.8546, 0.9326], ["O", 0.5163, 0.5004, 0.6716], ["O", 0.8612, 0.5135, 0.9107], ["O", 0.3885, 0.9754, 0.7295], ["Hf", 0.8089, 0.1614, 0.8691], ["Hf", 0.4815, 0.823, 0.695], ["Hf", 0.7994, 0.2796, 0.8024], ["O", 0.9127, 0.7266, 0.7903], ["O", 0.1223, 0.6263, 0.7272], ["Hf", 0.5783, 0.2883, 0.8781], ["Hf", 0.4038, 0.5143, 0.7509], ["O", 0.9559, 0.6838, 0.8472], ["N", 0.8345, 0.5178, 0.7273], ["O", 0.0093, 0.0053, 0.9014], ["Zr", 0.444, 0.1353, 0.6944], ["O", 0.1241, 0.6736, 0.8028], ["O", 0.3893, 0.6464, 0.7217], ["O", 0.6361, 0.8201, 0.9592], ["O", 0.1645, 0.9067, 0.9055], ["O", 0.7252, 0.9566, 0.845], ["Hf", 0.8115, 0.9926, 0.699], ["O", 0.7057, 0.7226, 0.8409], ["O", 0.4273, 0.9326, 0.9025], ["O", 0.3605, 0.1655, 0.96], ["O", 0.982, 0.3492, 0.7163], ["O", 0.9602, 0.2966, 0.9037], ["O", 0.6985, 0.3693, 0.9571], ["O", 0.2099, 0.3744, 0.7314], ["Hf", 0.153, 0.1837, 0.699], ["O", 0.8139, 0.1496, 0.6744], ["O", 0.567, 0.9578, 0.7912], ["O", 0.2382, 0.218, 0.8373], ["O", 0.0003, 0.5149, 0.6744], ["N", 0.5488, 0.4283, 0.9014], ["O", 0.813, 0.7436, 0.9054], ["Hf", 0.9098, 0.8858, 0.7579], ["O", 0.1479, 0.8317, 0.6721], ["Zr", 0.5813, 0.0552, 0.7527], ["Hf", 0.594, 0.3767, 0.7665], ["Hf", 0.1079, 0.8413, 0.8185], ["N", 0.6381, 0.9614, 0.7225], ["O", 0.856, 0.6935, 0.9607], ["O", 0.0054, 0.4865, 0.9596], ["Zr", 0.4566, 0.0289, 0.8235], ["O", 0.9679, 0.1305, 0.8573], ["O", 0.3067, 0.663, 0.67], ["O", 0.5726, 0.2009, 0.7883], ["Zr", 0.5792, 0.8919, 0.9256], ["O", 0.7876, 0.2301, 0.7527], ["N", 0.6435, 0.8077, 0.6748], ["Hf", 0.0075, 0.2682, 0.755], ["O", 0.736, 0.4439, 0.8531], ["O", 0.5288, 0.4951, 0.9581], ["O", 0.2133, 0.2418, 0.9001], ["Hf", 0.0361, 0.1854, 0.928], ["O", 0.9023, 0.1623, 0.7948], ["Hf", 0.0482, 0.1306, 0.8177], ["Hf", 0.3642, 0.4037, 0.8166], ["O", 0.4364, 0.1756, 0.8475], ["O", 0.1632, 0.8613, 0.9599], ["N", 0.1963, 0.3171, 0.9546], ["O", 0.4846, 0.9707, 0.9585], ["O", 0.4494, 0.8383, 0.8383], ["O", 0.0082, 0.4361, 0.7792], ["Hf", 0.704, 0.5495, 0.93], ["O", 0.4619, 0.7235, 0.9008], ["O", 0.3121, 0.1717, 0.6696], ["O", 0.1476, 0.6112, 0.8646], ["O", 0.8359, 0.6625, 0.6721], ["N", 0.0545, 0.8153, 0.7399], ["O", 0.5827, 0.2437, 0.7296], ["Hf", 0.1315, 0.5019, 0.8202], ["O", 0.3933, 0.3392, 0.7717], ["O", 0.6994, 0.225, 0.8989], ["O", 0.0906, 0.0089, 0.7857], ["O", 0.7588, 0.9962, 0.901], ["Hf", 0.0106, 0.6928, 0.699], ["O", 0.8603, 0.1809, 0.9573], ["Hf", 0.9391, 0.5206, 0.8698], ["O", 0.6712, 0.1622, 0.8381], ["Hf", 0.6057, 0.814, 0.8133], ["O", 0.8015, 0.8109, 0.7204], ["N", 0.9835, 0.0874, 0.7323], ["O", 0.7553, 0.855, 0.7843], ["Hf", 0.8531, 0.3448, 0.9359], ["O", 0.1712, 0.3456, 0.6728], ["Hf", 0.1753, 0.5106, 0.7007], ["Zr", 0.2113, 0.0812, 0.8756], ["O", 0.2853, 0.1439, 0.7237], ["O", 0.1656, 0.3378, 0.796], ["Hf", 0.342, 0.7659, 0.8747], ["O", 0.7895, 0.4598, 0.7891], ["O", 0.3062, 0.5191, 0.8392], ["O", 0.468, 0.9837, 0.6715], ["O", 0.0013, 0.0332, 0.6727], ["Hf", 0.3366, 0.9952, 0.9344], ["Hf", 0.9797, 0.6024, 0.7638], ["Hf", 0.6697, 0.6361, 0.6961], ["O", 0.9991, 0.0086, 0.9581], ["Hf", 0.7667, 0.5967, 0.8233], ["O", 0.5809, 0.5291, 0.7364], ["Hf", 0.2301, 0.9856, 0.7524], ["Hf", 0.7948, 0.3376, 0.7089], ["N", 0.9382, 0.3706, 0.8398], ["O", 0.028, 0.9498, 0.8435], ["O", 0.2608, 0.9121, 0.8497], ["O", 0.298, 0.9578, 0.7921], ["O", 0.5721, 0.4631, 0.8093], ["O", 0.388, 0.1555, 0.9045]]}, "definitions": "The barrier for holes is the channel's valence edge less the insulator's, and that for electrons is the insulator's conduction edge less the channel's. By our own rule, the glass's valence edge passes over one filled level for every 20 anions, which in oxides usually puts it 0.2 to 0.7 eV under the highest, and with nitrogen can put it further. Its conduction edge passes over up to as many empty levels that are spread over fewer than ten atoms.", "run_times": ["r²SCAN and HSE06 on the channel's crystal (4 atoms): 11 s on 16 vCPUs (Intel Xeon).", "melt, quench and vibrations of the glass with PET-MAD, 6 runs (102 atoms): 1,364 to 1,924 s each on 4 vCPUs (AMD EPYC, Intel Xeon).", "r²SCAN relaxation of the glass in the DFT code, 6 runs (102 atoms): 224 to 670 s each on 16 vCPUs (Intel Xeon).", "levels of the glass in the DFT code, once with HSE06 and twice with dielectric-dependent PBE0, 6 runs (102 atoms): 634 to 1,462 s each on 16 vCPUs (Intel Xeon).", "melt and quench of the insulator on the channel with PET-MAD, 10 runs (281 atoms): 1,383 to 2,336 s each on 16 vCPUs (AMD EPYC, Intel Xeon).", "r²SCAN relaxation of the stack in the DFT code, 10 runs (371 atoms): 406 to 1,222 s each on 16 vCPUs (Intel Xeon)."]}